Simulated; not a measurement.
{"formula": "SrAu3Ga5", "space_group": "Cmcm", "property": "plasma frequency and Fermi velocity", "method": {"name": "r²SCAN", "program": "The DFT code and BoltzTraP2 26.3.1", "known_error": "In our tests on 28 metals, its plasma frequencies missed the measured ones by 13% in the median and were mostly too high, most of all in the magnets Fe and FeSn, at 1.7 and 2.6 times the measured."}, "notes": ["BoltzTraP2 interpolated the bands from 740 irreducible k-points. The sums over the Fermi surface are at 300 K, without spin–orbit coupling. The plasma frequency is Drude's, unscreened. All electrons are taken to have one mean free path λ, which isn't calculated. Correlations that make electrons heavier are left out."], "values": {"plasma_frequency_eV": 4.11, "rms_fermi_velocity_1e5_m_per_s": 7.09, "resistivity_times_mean_free_path_1e-16_ohm_m2": 21.7, "lowest_plasma_frequency_eV": 3.62, "highest_plasma_frequency_eV": 4.58, "resistivity_times_mean_free_path_along_best_axis_1e-16_ohm_m2": 17.5, "resistivity_times_mean_free_path_along_worst_axis_1e-16_ohm_m2": 31.6}, "structure": {"cell": {"a": 4.185, "b": 13.073, "c": 13.372}, "sites": [["Sr", "4c", 0, 0.162, 0.25], ["Au", "4c", 0, 0.8784, 0.25], ["Au", "8f", 0, 0.3805, 0.5524], ["Ga", "4a", 0, 0, 0], ["Ga", "8f", 0, 0.19, 0.5687], ["Ga", "8f", 0, 0.4493, 0.1513]], "relaxed_in": "r²SCAN", "starting_structure": "a calculated one from the Alexandria database"}, "ground_state": {"method": "r²SCAN", "program": "dft", "energy_above_hull_meV_per_atom": 66, "magnetic_order": "none"}, "notes_on_the_results": {"notes": ["The plasma frequency is 4.58 eV along a, 4.07 along c and 3.62 along b, with a root mean square of 4.11. On their own k-mesh, these sums have 0.26 states per eV and atom at the Fermi level.", "The resistivity times λ is 17.5 × 10⁻¹⁶ Ω m² along a, 20.4 along c and 31.6 along b, with a harmonic mean of 21.7."]}, "run_times": {"this_property": ["r²SCAN single point with band energies, 7 runs (18 atoms, 180 k-points): from 30 s (bands at 258 k-points) to 2.0 min (bands at 320 k-points) on 16 vCPUs, summing to 8.5 min.", "BoltzTraP2, band interpolation and Boltzmann transport, 4 runs (18 atoms): from 4 s (9 bands, 50 irreducible k-points) to 8 s (10 bands, 740 irreducible k-points) on 4 vCPUs (Intel Xeon), summing to 23 s.", "Together these used 2.3 vCPU-hours."]}}